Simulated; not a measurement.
{"formula": "Sc2AgIn", "space_group": "Fm-3m", "property": "optical response and colour of a metal", "method": {"name": "r²SCAN", "program": "dft", "known_error": "In our tests on 21 metals, its reflectance near 633 nm missed the measured one by 4 percentage points in the median, but by 19 to 28 in copper, TiN and AuAl₂, and in an earlier test by 38 in VN."}, "notes": ["The spectrum is that of independent particles, without local fields or spin–orbit coupling. The free electrons' damping isn't calculated, but taken as 0.1 eV. The transitions between bands are smeared by 0.1 eV, and their lifetimes, which would smooth peaks and dips, are left out.", "A reflectance is a flat surface's at normal incidence, and the colour is that of its mirror reflection in daylight. They and ε are means over polarisations. The film is free-standing and has that mean ε, and the sunlight is AM1.5G. The sphere is far smaller than the wavelength, and a value for a range is a mean over photon energy.", "r²SCAN puts the filled d bands of Ag too high, so any transitions from them begin too low, in a true metal by some tenths of an eV.", "The lowest plasmon is taken as the first energy at which ε₁ rises through zero with an ε₂ under 2, or under 5 if that zero is sharp. The strongest peak of energy loss can lie far higher. Over 8 eV ε₁ often grazes zero, so the plasmon can be many eV wide, and another zero could have counted. Its energy hasn't been tested against measurement."], "structure": {"cell": {"a": 6.983}, "sites": [["Sc", "8c", 0.25, 0.25, 0.25], ["Ag", "4a", 0, 0, 0], ["In", "4b", 0.5, 0.5, 0.5]], "relaxed_in": "r²SCAN", "starting_structure": "a calculated one from the Materials Project"}, "values": {"unscreened_plasma_energy_of_free_electrons_eV": 3.02, "lowest_plasmon_eV": 12.11, "interband_onset_eV": null, "reflectance_percent": {"450 nm": 40, "550 nm": 45, "633 nm": 49, "650 nm": 49}, "permittivity_at_633_nm": {"ε1": 0.45, "ε2": 16}, "interband_ε2": {"0.5 eV": 79, "0.75 eV": 22, "1 eV": 20, "1.25 eV": 19, "1.5 eV": 17, "2 eV": 15, "3 eV": 8.3, "5 eV": 7.1}, "colour_CIELAB": {"L*": 73, "a*": 1, "b*": 7, "C*": 7}, "sunlight_absorbed_by_an_opaque_piece_percent": 50, "daylight_through_a_10_nm_film_percent": 34, "absorption_of_a_small_sphere_in_water_um2_per_um3": {"400 to 700 nm": 20, "700 to 1350 nm": 7.3}, "mean_interband_ε2_from_800_to_2500_nm": 26}, "ground_state": {"method": "r²SCAN", "program": "dft", "energy_above_hull_meV_per_atom": 1, "magnetic_order": "none"}, "notes_on_the_results": {"notes": ["The mean ε₁ first rises through zero at 0.34 eV, but with an ε₂ of 80 that is too damped to count as a plasmon. The lowest zero that is sharp, or has little loss, is the plasmon at 12.11 eV.", "Up to 8 eV, the mean ε₂ of the transitions between bands has local peaks of 85 at 0.4 eV, 12 at 4.1 eV, 13 at 5.6 eV and 5.0 at 7.1 eV. It is already over 1 at 0.3 eV, the lowest energy that is looked at, so no onset is given. A clear window, in which it stays under 1 just above the plasmon, is looked for only where the plasmon lies under 5 eV.", "Between 0.5 and 5 eV, a small sphere of it in water absorbs with its most prominent peak at 4.79 eV, where its cross-section for each volume is 52 μm² per μm³ and ε is 0.84 + 7.3i. The sphere's plasmon needs ε₁ near −3.5 and a small ε₂."]}, "run_times": {"this_property": ["r²SCAN single point with independent-particle optics (4 atoms, 9×9×9 k-mesh, 35 empty bands, k·p interpolation between the k-points): 1.9 min on 4 vCPUs (AMD EPYC)."]}}